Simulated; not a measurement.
{"material": "amorphous SiO₂/largely crystalline HfO₂ with an oxide layer of 50% Dy and 50% Sr", "family": "dipole layers between amorphous silica and largely crystalline hafnia", "design": {"dopant": "Dy", "codopant": "Sr", "share": 50}, "added_cations_1e14_per_cm2": {"Dy": 3.63, "Sr": 3.63}, "method": "Learned potentials made this structure. NEP89 quenched the two films, and PET-MAD relaxed them, and then, with every mass set to 25 u, melted the middle of the stack at 5000 K, held it at 3200 K for 4.5 ps, cooled it to 1400 K in 9 ps and then to 100 K, and relaxed it. r²SCAN in our DFT code at 500 eV (PAW, Γ point, dipole correction) then relaxed it for up to 12 steps, towards 0.12 eV/Å. Atoms tagged 0 stayed where the potentials put them, and those tagged 2 moved as one body. The undoped stacks' and crystalline oxides' values were calculated beforehand in our DFT code, with the same PAW files. A threshold shift is the vacuum step of a blank, which is the same stack with a layer of HfO₂, less this stack's. The learned potential is poor for open 4f shells, so it melted Y in place of Dy, and only the DFT relaxation tells the two apart. There Dy is trivalent, with its 4f electrons held in the core, so their levels are left out of the gap.", "check_against_measurements": "This method missed its check: for six elements, differences between mean shifts were 0.32 V off, where 0.25 was allowed and predicting no change gives 0.44. That supports a large change's direction, and not its size. The other quantities are unchecked. Measured with Dy alone, in other stacks: about −0.25 V from a 1 nm cap, of which an unknown share reached the interface (Van Elshocht et al., Journal of Vacuum Science and Technology B 27, 209, 2009). Measured with Sr alone, in other stacks: the most negative of five caps of unknown dose (Kirsch et al., Applied Physics Letters, 2008), whose shifts were 0.25 to 0.6 V in size (Sivasubramani et al., VLSI Symposium 2007).", "limits": "There is no silicon channel, gate metal or fixed charge, and the layer was put at the interface by hand. The potentials have no explicit long-range electrostatics. PET-MAD's energies favour large dipoles more than r²SCAN's do, so it probably exaggerates differences between layers. The slab's free faces can set its gap. The melt's height is fixed by an assumed volume for each oxide, which the added thickness mostly repeats.", "note": "This is one small glass. Its step scatters from glass to glass by 0.6 to 1.2 V, depending on the layer, so only the mean of many is a prediction. A state's shares are as our DFT code divides it among the atoms, and another division would give other shares.", "caution": "Some of these results are doubtful; see the notes after them.", "zero_of_the_shifts": "The blank only adds HfO₂ to HfO₂, which should shift nothing, yet its vacuum step lies 0.26 ± 0.05 V from that of the stack with no layer, for an unknown cause. So the zero of these shifts is unsure by about that much, and those from the blank were mostly more negative than the measured ones.", "threshold_shift_of_all_cells_V": {"mean": -0.905, "standard_error": 0.085, "cells": 127, "mean_from_the_stack_with_no_layer": -0.65}, "r2SCAN": {"vacuum_step_hafnia_less_silica_eV": -0.269, "slab_gap_eV": 3.725, "highest_filled_state_shares": {"O": 0.94, "Si": 0.0, "Hf": 0.06, "Sr": 0.0, "Dy": 0.0}, "lowest_empty_state_shares": {"O": 0.45, "Si": 0.0, "Hf": 0.55, "Sr": 0.0, "Dy": 0.0}, "threshold_shift_V": -1.421, "largest_force_left_eV_per_angstrom": 0.107, "dopants": {"Dy": {"effective_coordination_number": 5.42, "oxygen_bond_angstrom": 2.281, "share_of_its_oxygens_on_Si": 0.44, "share_of_its_oxygens_on_Hf": 0.67}, "Sr": {"effective_coordination_number": 6.38, "oxygen_bond_angstrom": 2.567, "share_of_its_oxygens_on_Si": 0.38, "share_of_its_oxygens_on_Hf": 0.67}}, "Si_O_Si_bridges": 43, "oxygens_on_one_Si": 10, "O_O_bonds": 0}, "structure_from_the_learned_potentials": {"cell_angstrom": [10.5, 10.5, 29.0], "elements": "O O O O O O O O O Si O O Si Si O Si Si Si O O O O O O O Si O O O O O Si O O O O O O O O O O Si Si Si O Si O O O Si O O O Si Si O O Si Si Si O Si O Si Si O O Si O Si Si O Hf O O O O O O O Hf Hf O O O Hf Hf O Hf O O O Hf Hf O Hf O O O Hf O O O O O O Hf O O O O Hf O O Hf O Hf Hf O O O O Hf O Hf O O O O O Hf O Hf Hf O Hf Hf O Hf O Hf O O Sr Sr O O Dy O Dy O Sr O O Dy O O Dy O Sr O", "tags": "100100010010101110101101110110001101111000110010000000101110111110110000222121121221112121122211111112121211212221111122122112111222221221222122111111111111111111", "positions_angstrom": [[4.371, 3.008, 9.191], [7.977, 2.748, 6.974], [0.426, 9.484, 7.556], [6.145, 9.646, 13.605], [2.584, 2.646, 5.847], [4.185, 0.449, 6.308], [9.515, 9.741, 5.37], [1.655, 5.366, 10.024], [2.039, 4.202, 7.873], [7.746, 1.691, 8.17], [2.487, 0.592, 14.29], [6.371, 1.012, 7.713], [3.088, 1.908, 9.279], [0.568, 9.525, 5.93], [4.906, 4.611, 13.779], [5.12, 4.46, 9.479], [2.99, 7.818, 11.738], [9.56, 9.828, 8.344], [5.723, 9.682, 10.88], [1.297, 8.131, 5.433], [8.192, 5.82, 10.433], [1.968, 2.639, 10.22], [8.597, 4.931, 5.733], [9.598, 9.356, 12.586], [7.537, 2.141, 9.708], [1.708, 4.051, 11.066], [0.085, 3.268, 6.345], [5.595, 4.77, 11.035], [3.535, 8.416, 10.297], [8.351, 9.051, 7.589], [9.152, 0.88, 8.174], [5.559, 10.349, 6.966], [4.003, 6.672, 12.349], [0.482, 4.162, 12.091], [2.138, 6.81, 7.608], [0.256, 1.838, 14.922], [9.913, 9.648, 9.96], [7.81, 3.541, 11.875], [1.876, 0.478, 16.818], [9.245, 4.48, 8.317], [2.243, 1.184, 7.999], [7.773, 6.522, 7.684], [7.138, 5.021, 11.548], [2.693, 0.099, 12.757], [9.147, 3.828, 6.808], [1.614, 5.299, 5.55], [7.901, 2.012, 11.281], [8.038, 7.598, 5.347], [1.598, 0.23, 5.597], [6.657, 4.666, 8.943], [1.607, 3.85, 6.355], [4.051, 5.562, 8.866], [10.165, 6.702, 6.713], [6.602, 9.758, 5.826], [5.695, 0.006, 12.322], [1.216, 6.734, 6.273], [1.312, 0.208, 11.844], [3.062, 9.015, 12.888], [4.563, 9.594, 9.728], [2.69, 1.112, 6.43], [3.616, 5.189, 13.049], [1.482, 7.386, 11.988], [10.194, 10.356, 11.463], [3.801, 0.529, 9.779], [1.688, 1.367, 15.492], [8.066, 5.465, 8.864], [6.744, 1.264, 12.14], [3.097, 4.173, 11.901], [8.619, 6.443, 6.311], [5.19, 9.317, 8.198], [2.451, 5.576, 8.621], [8.099, 9.102, 5.977], [5.609, 4.014, 21.836], [4.139, 7.514, 23.223], [2.844, 2.267, 23.598], [6.252, 5.675, 20.057], [5.286, 9.264, 23.649], [6.979, 8.745, 19.803], [3.691, 8.021, 15.387], [8.139, 4.016, 21.646], [7.766, 3.187, 17.509], [6.726, 5.764, 22.126], [1.475, 2.267, 22.123], [1.488, 2.041, 19.979], [9.726, 4.222, 19.452], [3.076, 9.096, 17.945], [1.476, 9.266, 22.121], [0.703, 3.35, 18.552], [0.037, 2.264, 23.65], [2.976, 0.15, 19.441], [2.386, 5.503, 14.071], [2.845, 9.269, 23.596], [2.843, 5.77, 23.597], [4.139, 0.514, 23.226], [9.207, 2.414, 16.225], [5.35, 3.796, 18.442], [4.27, 4.573, 19.847], [5.445, 2.397, 16.129], [6.983, 2.379, 19.912], [2.411, 2.822, 15.724], [3.515, 7.162, 17.154], [2.889, 7.516, 21.638], [4.317, 9.44, 20.218], [5.284, 5.763, 23.648], [8.063, 1.163, 15.24], [8.094, 5.767, 23.602], [9.514, 9.082, 18.03], [6.256, 1.771, 18.114], [0.359, 4.017, 21.836], [6.917, 5.378, 15.586], [0.36, 7.516, 21.836], [0.038, 9.266, 23.649], [9.39, 7.516, 23.228], [1.497, 7.275, 16.872], [10.471, 4.225, 16.721], [3.92, 3.54, 16.885], [4.021, 5.379, 16.433], [8.747, 5.793, 16.014], [4.138, 4.013, 23.226], [8.139, 0.516, 21.644], [1.23, 9.643, 19.663], [8.095, 2.268, 23.603], [8.141, 7.515, 21.644], [0.954, 9.142, 17.409], [8.202, 6.157, 17.995], [6.727, 2.266, 22.128], [4.281, 1.302, 18.316], [0.298, 9.241, 15.446], [5.53, 7.839, 17.693], [2.889, 0.516, 21.64], [5.611, 0.516, 21.836], [9.392, 0.514, 23.227], [0.36, 0.516, 21.832], [1.474, 5.767, 22.122], [5.198, 7.817, 19.706], [5.286, 2.265, 23.653], [6.727, 9.265, 22.126], [7.62, 8.456, 17.842], [5.613, 7.515, 21.835], [9.389, 4.015, 23.23], [8.095, 9.268, 23.601], [7.808, 4.437, 19.155], [2.887, 4.016, 21.642], [0.036, 5.766, 23.651], [5.82, 7.123, 14.322], [9.761, 6.708, 12.093], [7.356, 5.935, 12.807], [10.217, 1.768, 17.845], [1.582, 7.622, 14.526], [2.735, 3.962, 18.567], [6.64, 3.56, 14.544], [3.762, 6.355, 19.247], [4.557, 10.244, 16.106], [8.85, 3.906, 14.842], [9.339, 1.273, 11.475], [8.757, 9.713, 14.64], [10.207, 6.286, 14.55], [7.996, 7.936, 15.816], [0.631, 4.187, 14.39], [4.175, 0.714, 12.413], [9.554, 0.386, 19.692], [6.9, 10.434, 17.594]]}, "structure_after_r2SCAN": {"cell_angstrom": [10.5, 10.5, 29.0], "elements": "O O O O O O O O O Si O O Si Si O Si Si Si O O O O O O O Si O O O O O Si O O O O O O O O O O Si Si Si O Si O O O Si O O O Si Si O O Si Si Si O Si O Si Si O O Si O Si Si O Hf O O O O O O O Hf Hf O O O Hf Hf O Hf O O O Hf Hf O Hf O O O Hf O O O O O O Hf O O O O Hf O O Hf O Hf Hf O O O O Hf O Hf O O O O O Hf O Hf Hf O Hf Hf O Hf O Hf O O Sr Sr O O Dy O Dy O Sr O O Dy O O Dy O Sr O", "tags": "100100010010101110101101110110001101111000110010000000101110111110110000222121121221112121122211111112121211212221111122122112111222221221222122111111111111111111", "positions_angstrom": [[4.374, 3.016, 9.156], [7.977, 2.748, 6.974], [0.426, 9.484, 7.556], [6.094, 9.79, 13.604], [2.584, 2.646, 5.847], [4.185, 0.449, 6.308], [9.515, 9.741, 5.37], [1.644, 5.405, 10.003], [2.039, 4.202, 7.873], [7.746, 1.691, 8.17], [2.468, 0.695, 14.202], [6.371, 1.012, 7.713], [3.089, 1.932, 9.269], [0.568, 9.525, 5.93], [4.836, 4.727, 13.736], [5.115, 4.463, 9.464], [2.932, 7.905, 11.619], [9.56, 9.828, 8.344], [5.668, 9.683, 10.888], [1.297, 8.131, 5.433], [8.177, 5.867, 10.411], [1.974, 2.676, 10.195], [8.597, 4.931, 5.733], [9.581, 9.494, 12.568], [7.529, 2.206, 9.674], [1.664, 4.086, 11.03], [0.085, 3.268, 6.345], [5.561, 4.794, 11.014], [3.477, 8.449, 10.166], [8.351, 9.051, 7.589], [9.152, 0.88, 8.174], [5.559, 10.349, 6.966], [3.951, 6.753, 12.194], [0.394, 4.193, 11.978], [2.138, 6.81, 7.608], [0.292, 2.05, 14.772], [9.899, 9.661, 9.959], [7.762, 3.598, 11.849], [1.895, 0.73, 16.737], [9.245, 4.48, 8.317], [2.243, 1.184, 7.999], [7.773, 6.522, 7.684], [7.102, 5.082, 11.503], [2.692, 0.217, 12.672], [9.147, 3.828, 6.808], [1.614, 5.299, 5.55], [7.895, 2.077, 11.241], [8.038, 7.598, 5.347], [1.598, 0.23, 5.597], [6.657, 4.666, 8.943], [1.607, 3.85, 6.355], [4.051, 5.562, 8.866], [10.165, 6.702, 6.713], [6.602, 9.758, 5.826], [5.659, 0.087, 12.281], [1.216, 6.734, 6.273], [1.3, 0.321, 11.769], [3.06, 9.135, 12.722], [4.541, 9.612, 9.703], [2.69, 1.112, 6.43], [3.568, 5.325, 12.985], [1.408, 7.538, 11.866], [10.196, 10.456, 11.427], [3.81, 0.56, 9.754], [1.714, 1.578, 15.369], [8.066, 5.465, 8.864], [6.746, 1.288, 12.043], [3.015, 4.224, 11.924], [8.619, 6.443, 6.311], [5.19, 9.317, 8.198], [2.451, 5.576, 8.621], [8.099, 9.102, 5.977], [5.571, 4.472, 21.491], [4.102, 7.973, 22.879], [2.806, 2.726, 23.254], [6.259, 6.022, 19.722], [5.248, 9.723, 23.304], [6.832, 9.158, 19.522], [3.566, 8.323, 15.199], [8.101, 4.474, 21.301], [7.81, 3.485, 17.271], [6.688, 6.223, 21.782], [1.437, 2.726, 21.779], [1.588, 2.437, 19.636], [9.752, 4.573, 19.137], [3.073, 9.299, 17.833], [1.439, 9.725, 21.776], [0.737, 3.736, 18.234], [-0.0, 2.723, 23.305], [2.863, 0.676, 19.112], [2.354, 5.754, 13.977], [2.807, 9.728, 23.251], [2.805, 6.229, 23.253], [4.102, 0.973, 22.881], [9.213, 2.691, 15.991], [5.359, 4.115, 18.141], [4.309, 4.958, 19.535], [5.504, 2.681, 15.878], [6.98, 2.78, 19.623], [2.454, 3.032, 15.517], [3.428, 7.429, 16.95], [2.852, 7.975, 21.294], [4.269, 10.058, 19.943], [5.246, 6.222, 23.304], [8.037, 1.527, 14.936], [8.056, 6.226, 23.258], [9.476, 9.301, 17.867], [6.271, 2.083, 17.808], [0.321, 4.475, 21.492], [6.944, 5.539, 15.459], [0.322, 7.975, 21.491], [0.0, 9.724, 23.304], [9.352, 7.974, 22.884], [1.416, 7.513, 16.706], [10.493, 4.547, 16.452], [4.004, 3.899, 16.552], [4.14, 5.764, 16.168], [8.761, 6.048, 15.813], [4.1, 4.472, 22.882], [8.102, 0.974, 21.3], [1.174, 10.045, 19.404], [8.058, 2.726, 23.259], [8.103, 7.973, 21.3], [0.916, 9.38, 17.286], [8.217, 6.51, 17.78], [6.689, 2.725, 21.784], [4.285, 1.651, 17.983], [0.244, 9.535, 15.336], [5.483, 8.213, 17.4], [2.851, 0.975, 21.295], [5.574, 0.975, 21.492], [9.354, 0.973, 22.883], [0.323, 0.974, 21.488], [1.437, 6.226, 21.778], [4.959, 8.396, 19.404], [5.248, 2.723, 23.309], [6.69, 9.724, 21.781], [7.598, 8.594, 17.683], [5.576, 7.973, 21.491], [9.352, 4.474, 22.886], [8.057, 9.727, 23.257], [7.799, 4.728, 18.952], [2.849, 4.475, 21.298], [-0.001, 6.225, 23.306], [5.718, 7.242, 14.344], [9.641, 6.977, 12.015], [7.273, 6.004, 12.759], [10.27, 2.106, 17.6], [1.491, 7.903, 14.371], [2.767, 4.367, 18.203], [6.725, 3.749, 14.324], [3.732, 6.734, 19.019], [4.638, 10.429, 15.934], [8.905, 4.172, 14.612], [9.345, 1.366, 11.397], [8.682, 9.977, 14.572], [10.18, 6.548, 14.345], [7.964, 8.156, 15.625], [0.644, 4.397, 14.211], [4.17, 0.846, 12.344], [9.433, 0.72, 19.356], [6.985, 10.772, 17.324]]}, "notes_on_the_results": {"known_limit": "Where our DFT code holds a lanthanide's 4f shell in the core, it uses pslibrary's PAW files with an added f projector. That projector was set by agreement with VASP, so a repeat in VASP isn't wholly independent. "}, "run_times": ["melt and quench of 2 cells with the learned potential PET-MAD, 64 runs (162 atoms): 2,756 to 5,917 s each on 4 vCPUs (AMD EPYC, Intel Xeon).", "r²SCAN relaxation in our DFT code, 128 runs (162 atoms): 117 to 657 s each on 16 vCPUs (AMD EPYC, Intel Xeon).", "HSE06 single point in our DFT code, 3 runs (162 atoms): 577 to 1,061 s each on 16 vCPUs (AMD EPYC, Intel Xeon)."]}